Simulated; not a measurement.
{"series": "Capture at the levels of Ag_Hf in monoclinic HfO₂", "what_changes": "the charge", "about": "These values are gathered from the members' own records, and the series may have further members that aren't given here. A pair of members is compared in the methods that have both. The methods disagree on it if two put it in opposite orders, each by more than any stated margin, and it's otherwise too close to tell if one is within that margin. Signs are counted likewise. A percentage is null where the mean size is within the margin. Agreement between methods doesn't show that they're right.", "quantities": [{"quantity": "the level above the valence band, in eV", "methods_and_checks": ["DFT, in supercells of 120 to 224 sites, with the screened hybrid HSE06, r²SCAN with 1/ε∞ of exact exchange (DD-r²SCAN), the middle-range hybrid HISS and plain r²SCAN. Each has its own band edges and its own curves, along the line between the two charges' minima. A small v is a vacancy. HSE06's levels passed their lab check, missing 55 measured ones, mostly in Si, Ge and GaN, by 0.13 eV on average (10% of the gap), while HISS's and r²SCAN's failed it. HSE06's differences within a host missed by 0.14 eV, nearly their own mean size, its only three in oxides were about 0.4 eV too shallow, and no gate oxide or silicon nitride was checked."], "members": [{"member": "(+1/0)", "note": "0 is never the stable charge. Its own record has further notes. Its +1 is a form that was reached from a neighbouring charge, 1.08 eV (19% of the gap) under the search's, and other members may have such a form uncounted.", "HSE06": 1.5, "DD-r²SCAN": 1.68, "HISS": 1.98, "r²SCAN": 0.46}, {"member": "(0/-1)", "note": "0 is never the stable charge.", "DD-r²SCAN": 1.59, "HISS": 1.65, "r²SCAN": 0.4}, {"member": "(-1/-2)", "HSE06": 2.11, "DD-r²SCAN": 2.4, "HISS": 2.46, "r²SCAN": 1.57}, {"member": "(-2/-3)", "HSE06": 2.98, "DD-r²SCAN": 3.42, "HISS": 3.54, "r²SCAN": 2.37}]}, {"quantity": "the mean of the two charges' relaxation energies, in eV", "methods_and_checks": ["DFT, in supercells of 120 to 224 sites, with the screened hybrid HSE06, r²SCAN with 1/ε∞ of exact exchange (DD-r²SCAN), the middle-range hybrid HISS and plain r²SCAN. Each has its own band edges and its own curves, along the line between the two charges' minima. A small v is a vacancy. These missed their lab check: 20 in HSE06, mostly in GaN, were too large by 0.17 eV on average (53% of their mean), as an offset and not a factor, though changes within a host were good to 28%."], "members": [{"member": "(+1/0)", "note": "0 is never the stable charge. Its own record has further notes. Its +1 is a form that was reached from a neighbouring charge, 1.08 eV (19% of the gap) under the search's, and other members may have such a form uncounted. HSE06's, DD-r²SCAN's and HISS's rest on an extended curve."}, {"member": "(0/-1)", "note": "0 is never the stable charge. HSE06's and r²SCAN's rest on an extended curve.", "HSE06": 1.35, "DD-r²SCAN": 1.4, "HISS": 1.5, "r²SCAN": 1.08}, {"member": "(-1/-2)", "HSE06": 1.2, "DD-r²SCAN": 1.25, "HISS": 1.37, "r²SCAN": 1.02}, {"member": "(-2/-3)", "HSE06": 1.19, "DD-r²SCAN": 1.22, "HISS": 1.31, "r²SCAN": 1.04}]}, {"quantity": "the classical barrier to capturing an electron, in eV, where the level is in the gap and the curves give one under 2.5", "methods_and_checks": ["DFT, in supercells of 120 to 224 sites, with the screened hybrid HSE06, r²SCAN with 1/ε∞ of exact exchange (DD-r²SCAN), the middle-range hybrid HISS and plain r²SCAN. Each has its own band edges and its own curves, along the line between the two charges' minima. A small v is a vacancy. These missed their lab check: half of 16 in HSE06 were 0.12 to 2.3 eV where the measured activation energy is under 0.09, so a high one doesn't show that the real capture is slow."], "members": [{"member": "(+1/0)", "note": "0 is never the stable charge. Its own record has further notes. Its +1 is a form that was reached from a neighbouring charge, 1.08 eV (19% of the gap) under the search's, and other members may have such a form uncounted. HSE06's and DD-r²SCAN's rest on an extended curve.", "HSE06": 0.05}, {"member": "(0/-1)", "note": "0 is never the stable charge. HSE06's, HISS's and r²SCAN's rest on an extended curve.", "HSE06": 2.09, "HISS": 2.19, "r²SCAN": 2.37}, {"member": "(-1/-2)", "HSE06": 1.28, "DD-r²SCAN": 1.96, "HISS": 1.56, "r²SCAN": 0.97}, {"member": "(-2/-3)", "HSE06": 0.54, "DD-r²SCAN": 0.85, "HISS": 0.58, "r²SCAN": 0.33}]}, {"quantity": "the classical barrier to capturing a hole, in eV, where the level is in the gap and the curves give one under 2.5", "methods_and_checks": ["DFT, in supercells of 120 to 224 sites, with the screened hybrid HSE06, r²SCAN with 1/ε∞ of exact exchange (DD-r²SCAN), the middle-range hybrid HISS and plain r²SCAN. Each has its own band edges and its own curves, along the line between the two charges' minima. A small v is a vacancy. These missed their lab check: half of 16 in HSE06 were 0.12 to 2.3 eV where the measured activation energy is under 0.09, so a high one doesn't show that the real capture is slow."], "members": [{"member": "(+1/0)", "note": "0 is never the stable charge. Its own record has further notes. Its +1 is a form that was reached from a neighbouring charge, 1.08 eV (19% of the gap) under the search's, and other members may have such a form uncounted. HSE06's and DD-r²SCAN's rest on an extended curve.", "HISS": 0.39}, {"member": "(0/-1)", "note": "0 is never the stable charge. HSE06's, DD-r²SCAN's, HISS's and r²SCAN's rest on an extended curve.", "HSE06": 0.0, "DD-r²SCAN": 0.02, "HISS": 0.01, "r²SCAN": 0.08}, {"member": "(-1/-2)", "HSE06": 0.27, "DD-r²SCAN": 0.43, "HISS": 0.32, "r²SCAN": 0.14}, {"member": "(-2/-3)", "note": "HSE06's is 1.1 to 1.6, by where the extension begins. r²SCAN's rests on an extended curve."}]}]}